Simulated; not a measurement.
{"formula": "CoCuZnGa", "space_group": "P4mm", "property": "optical response and colour of a metal", "method": {"name": "r²SCAN", "program": "dft", "known_error": "In our tests on 21 metals, its reflectance near 633 nm missed the measured one by 4 percentage points in the median, but by 19 to 28 in copper, TiN and AuAl₂, and in an earlier test by 38 in VN."}, "notes": ["The spectrum is that of independent particles, without local fields or spin–orbit coupling. The free electrons' damping isn't calculated, but taken as 0.1 eV. The transitions between bands are smeared by 0.1 eV, and their lifetimes, which would smooth peaks and dips, are left out.", "A reflectance is a flat surface's at normal incidence, and the colour is that of its mirror reflection in daylight. They and ε are means over polarisations. The film is free-standing and has that mean ε, and the sunlight is AM1.5G. The sphere is far smaller than the wavelength, and a value for a range is a mean over photon energy. The dip is the lowest clear local minimum from 390 to 750 nm, and its place is only rough.", "The lowest plasmon is taken as the first energy at which ε₁ rises through zero with an ε₂ under 2, or under 5 if that zero is sharp. The strongest peak of energy loss can lie far higher. Over 8 eV ε₁ often grazes zero, so the plasmon can be many eV wide, and another zero could have counted. Its energy hasn't been tested against measurement.", "The remaining notes are on the crystal's structure and ground state.", "r²SCAN puts the magnetic metals Cr, Fe and Co too low in energy beside many of their compounds, so one that has been made can seem unstable, most of all where that element is among its competing phases.", "r²SCAN can give a metal moments that are too large, or that the real one lacks, and can choose the wrong order."], "caution": "Some of these results are doubtful; see the notes after them.", "values": {"unscreened_plasma_energy_of_free_electrons_eV": 5.24, "polarisation_of_plasmon_and_onset": "across c", "lowest_plasmon_eV": 15.03, "interband_onset_eV": null, "reflectance_percent": {"450 nm": 49, "550 nm": 45, "633 nm": 57, "650 nm": 58}, "permittivity_at_633_nm": {"ε1": -4.7, "ε2": 15}, "dip_in_reflectance": {"wavelength_nm": 540, "reflectance_percent": 45}, "interband_ε2": {"0.5 eV": 53, "0.75 eV": 28, "1 eV": 20, "1.25 eV": 24, "1.5 eV": 23, "2 eV": 14, "3 eV": 13, "5 eV": 10}, "plasmonic_quality_−ε1/ε2_at_633_nm": 0.32, "colour_CIELAB": {"L*": 75, "a*": 6, "b*": 0, "C*": 6}, "sunlight_absorbed_by_an_opaque_piece_percent": 40, "daylight_through_a_10_nm_film_percent": 31, "width_of_hyperbolic_range_eV": null, "absorption_of_a_small_sphere_in_water_um2_per_um3": {"400 to 700 nm": 17, "700 to 1350 nm": 5.7}, "mean_interband_ε2_from_800_to_2500_nm": 26}, "structure": {"cell": {"a": 2.945, "c": 5.673}, "sites": [["Co", "1a", 0, 0, 0], ["Cu", "1a", 0, 0, 0.4939], ["Zn", "1b", 0.5, 0.5, 0.7496], ["Ga", "1b", 0.5, 0.5, 0.2277]], "relaxed_in": "r²SCAN", "starting_structure": "a calculated one from the Alexandria database"}, "ground_state": {"method": "r²SCAN", "program": "dft", "energy_above_hull_meV_per_atom": 73, "magnetic_order": "antiferromagnetic"}, "notes_on_the_results": {"notes": ["The free electrons' plasma energy is 5.24 eV (5.5 across c and 4.7 along c). The plasmon is given for light polarised across c, where the crystal conducts best. That polarisation's ε₁ first rises through zero at 2.23 eV, but with an ε₂ of 13 that is too damped to count as a plasmon. The lowest zero that is sharp, or has little loss, is the plasmon at 15.03 eV.", "For light polarised across c, the ε₂ of the transitions between bands is already over 1 at 0.3 eV, the lowest energy that is looked at, so no onset is given. A clear window, in which it stays under 1 just above the plasmon, is looked for only where the plasmon lies under 5 eV.", "At 633 nm, by axis, ε is −5.3 + 15i across c and −3.5 + 15i along c. Depending on the polarisation, the reflectance runs from 52 to 63%, a contrast of 11 points.", "Between 0.5 and 5 eV, a small sphere of it in water absorbs with its most prominent peak at 2.16 eV, where its cross-section for each volume is 18 μm² per μm³ and ε is −4.0 + 10i for the polarisation that absorbs most. By 5 eV that cross-section has risen further, to 50. The sphere's plasmon needs ε₁ near −3.5 and a small ε₂.", "From 2.42 eV to 3.27 eV, ε₁ is negative for one polarisation and positive for another, and that is the widest of several such stretches. But to count as hyperbolic it has to be larger in size than ε₂ in both, and no such range is 0.05 eV wide. Within that stretch it comes nearest at 2.51 eV, where ε is −0.37 + 15i across c and 2.6 + 16i along c.", "r²SCAN puts the filled d bands of Cu too high, so any transitions from them begin too low, in a true metal by some tenths of an eV. These are the figures of the magnetic order that is given, and can change much with that order. The plasma energy and colour can be far off if the moments are false. Its magnetic order, with its orbitals, has less symmetry than the structure, and so adds to any difference between polarisations. Domains, or warmth, would average that part out.", "The order of its spins splits polarisations that the structure makes alike, so its contrast between polarisations and any hyperbolic range may owe something to that order, and aren't given as values.", "The remaining notes are on the crystal's structure and ground state.", "In its magnetic order, a distortion strains the crystal by up to 2.9%, which is averaged out in the structure that is given."]}, "run_times": {"this_property": ["r²SCAN single point with independent-particle optics (8 atoms, 882 k-points, 441-point k-mesh for the optics, 105 bands, k·p interpolation between the k-points, spin-polarised): 92 s on 16 vCPUs (Intel Xeon)."]}}